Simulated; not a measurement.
{"formula": "Sc3InS6", "space_group": "R3", "property": "Bader charges", "method": {"name": "r²SCAN, with Bader's analysis of the density", "program": "our DFT code", "known_error": "In our tests on over 100 crystals, our DFT code's and VASP's mean charges of an element differed by 0.01 e in the median, and by about 0.3 e at most, in perchlorates, where our DFT code's match a calculation with all the electrons."}, "notes": ["A Bader charge is not an oxidation state: in a salt it's usually smaller, and in an alloy it also counts how the atoms share the space.", "Our own script averages the atoms' charges, and gives any maximum of the density on a bond between two like atoms of a non-metal or metalloid to those atoms.", "The remaining notes are on the crystal's structure and ground state.", "The gap in r²SCAN is typically 20 to 30% too narrow, by our tests."], "values": {"mean_charges_e": {"Sc": 1.9, "In": 1.47, "S": -1.19}, "mean_basin_volumes_Å3": {"Sc": 10.2, "In": 15.5, "S": 28.1}}, "structure": {"cell": {"a": 6.495, "c": 17.626}, "sites": [["Sc", "3a", 0, 0, 0], ["Sc", "3a", 0, 0, 0.1958], ["Sc", "3a", 0, 0, 0.5049], ["In", "3a", 0, 0, 0.7017], ["S", "9b", 0.0015, 0.69, 0.5972], ["S", "9b", 0.0107, 0.3102, 0.0975]], "relaxed_in": "r²SCAN", "starting_structure": "a calculated one from the Alexandria database"}, "ground_state": {"method": "r²SCAN", "program": "our DFT code", "energy_above_hull_meV_per_atom": 45, "magnetic_order": "none"}, "run_times": {"this_property": ["Our DFT code, r²SCAN single point with Bader charges (10 atoms, 6×6×6 k-mesh): 20 s on 4 vCPUs (AMD EPYC)."]}}